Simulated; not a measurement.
{"material": "amorphous MgO on monolayer WSe₂", "family": "amorphous insulators on monolayer channels", "design": {"channel": "WSe2", "host": "Mg", "guest": "Mg", "share": 0.2, "nitrogen": 0}, "what": "one periodic stack of amorphous MgO and monolayer WSe₂, with two interfaces", "formula": "Mg78W12H8O82Se24", "method": "A stack is periodic, with one perfect trigonal prismatic sheet of 12 formula units between the two faces of a film of the insulator. The film was melted and quenched alone by the learned potential PET-MAD, with every mass set to 25 u, and four hydrogens on each face, which extra anions balance (two H₂O in an oxide). Restraints kept it within 21 Å, the anions apart, and each hydrogen on an anion near its face. That potential, with D3's dispersion, laid the sheet on the film and set the stack's height. Then r²SCAN+rVV10 relaxed its atoms for up to about eight steps at Γ, and r²SCAN at one other k-point lined up the sheet and the film's middle by the potentials at their atoms. The insulator's edges are medians over 6 cells of the glass alone, which PET-MAD quenched and r²SCAN relaxed. They are from PBE0 with 1/ε∞ of exact exchange, in one snapshot of PET-MAD's zero-point and 300 K vibrations. The sheet is cut from the 2H crystal, as r²SCAN+rVV10 relaxes that. Its edges are the free sheet's in HSE06, each moved as spin–orbit coupling moves r²SCAN's. The code is our DFT code, but for the crystal, the spin–orbit shifts and the glass's ε∞, which are VASP's.", "check_against_measurements": {"summary": "This method failed its check, against 20 barriers for holes by photoemission on MoS₂ and WS₂ of one or more layers. A change of insulator was 1.31 eV off (root mean square), where 0.5 was allowed and predicting no change gives 1.28. The values were 1.0 eV off, and the worst, one each of TiO₂ and ZnO, 2.5 eV. Three changes of channel on silica were 0.95 eV off, against 0.57. Six conduction edges by internal photoemission were from 0.4 eV too low to 1.4 eV too high. These figures are from before hydrogen was tethered to the anions in the melt. The channel's gap, which the barrier for electrons subtracts, is unchecked, as are the density, the permittivity and the bonds.", "properties": {}}, "caveats": ["The barriers rest on the dipoles of the film's faces, which the potential and the assumed amount of hydrogen set, and the standard errors leave that out. The potential feels no long-range field, and nothing keeps a film unpolarised. So a stack's barriers are for the film's middle, between faces whose own can differ by 2 eV. An insulator that is grown on a sheet may meet it quite differently, and its screening of the sheet's gap isn't included.", "A stack has a gap if r²SCAN gives it over 0.3 eV at its one k-point. The others are averaged in, and the mean is unsound if they are the majority.", "By our own rule, a cell is partly crystallised if its cations' strongest Bragg peak is over half a perfect crystal's. Glassy ones have 0.15 to 0.4 of it, and some lie between.", "The hybrid's gaps of these glasses can miss those of real films by about 2 eV either way. Silica's is 9.9 eV against a measured 8.9 (Afanas'ev and Stesmans, 2000).", "The quick quench leaves defects in some films, such as molecules of water, or silicon with under four anions."], "this_stack": {"electron_barrier_ev": 1.988, "hole_barrier_ev": 1.91, "r2scan_gap_at_one_k_point_ev": 1.483}, "mean_of_all_stacks": {"electron_barrier_ev": 2.103, "hole_barrier_ev": 1.795, "percent_with_a_gap": 100.0}, "partly_crystallised": false, "strongest_bragg_peak_of_the_cations": 0.178, "closest_pair_across_without_hydrogen": {"atoms": "Se–Mg", "angstrom": 3.08}, "hydrogens_on_no_anion": 0, "oxygens_with_two_or_more_hydrogens": 0, "quench_ps": 15.6, "structure_from_learned_potential": {"lattice_angstrom": [[11.424, 0.0, 0.0], [-5.712, 9.894, 0.0], [0.0, 0.0, 26.791]], "sites_fractional": [["W", 0.1765, 0.6299, 0.0644], ["Se", 0.844, 0.2965, 0.0023], ["Se", 0.8435, 0.2989, 0.127], ["W", 0.3434, 0.9628, 0.0644], ["Se", 0.0111, 0.6298, 0.0014], ["Se", 0.0096, 0.6304, 0.1261], ["W", 0.1768, 0.1308, 0.0646], ["Se", 0.8443, 0.798, 0.0016], ["Se", 0.8435, 0.7915, 0.124], ["W", 0.3422, 0.4625, 0.0641], ["Se", 0.0107, 0.1311, 0.0025], ["Se", 0.0117, 0.1312, 0.1276], ["W", 0.5091, 0.7955, 0.0649], ["Se", 0.1753, 0.4627, 0.0024], ["Se", 0.1772, 0.4644, 0.1268], ["W", 0.5099, 0.2964, 0.0636], ["Se", 0.1782, 0.9651, 0.0019], ["Se", 0.1764, 0.9628, 0.1263], ["W", 0.6763, 0.6277, 0.0629], ["Se", 0.3424, 0.2963, 0.002], ["Se", 0.3446, 0.2973, 0.1263], ["W", 0.8469, 0.9644, 0.065], ["Se", 0.5094, 0.6304, 0.0021], ["Se", 0.5107, 0.628, 0.1253], ["W", 0.6775, 0.1324, 0.065], ["Se", 0.3442, 0.7958, 0.0028], ["Se", 0.3431, 0.7965, 0.1268], ["W", 0.8432, 0.4636, 0.0639], ["Se", 0.5098, 0.128, 0.0023], ["Se", 0.5092, 0.1306, 0.1267], ["W", 0.0117, 0.7965, 0.0632], ["Se", 0.6766, 0.4619, 0.0009], ["Se", 0.6758, 0.4627, 0.1257], ["W", 0.0099, 0.297, 0.0651], ["Se", 0.6792, 0.9642, 0.005], ["Se", 0.6768, 0.9635, 0.1262], ["O", 0.6989, 0.4319, 0.3407], ["Mg", 0.988, 0.0119, 0.819], ["O", 0.559, 0.9315, 0.8973], ["Mg", 0.2987, 0.1776, 0.7971], ["O", 0.6656, 0.9251, 0.7756], ["Mg", 0.3127, 0.8505, 0.6665], ["Mg", 0.1448, 0.6355, 0.2951], ["Mg", 0.2625, 0.4065, 0.3068], ["Mg", 0.6871, 0.4216, 0.6931], ["Mg", 0.7181, 0.1392, 0.3033], ["O", 0.2835, 0.869, 0.8975], ["O", 0.7715, 0.5978, 0.4952], ["O", 0.9916, 0.3121, 0.587], ["Mg", 0.3404, 0.0366, 0.3906], ["O", 0.9205, 0.7326, 0.3871], ["O", 0.7774, 0.3142, 0.2668], ["O", 0.977, 0.5155, 0.4538], ["O", 0.5394, 0.725, 0.2425], ["O", 0.2748, 0.5784, 0.3052], ["Mg", 0.6809, 0.1071, 0.4177], ["Mg", 0.1993, 0.9035, 0.4734], ["Mg", 0.2173, 0.7919, 0.5737], ["O", 0.3422, 0.2409, 0.6586], ["Mg", 0.0343, 0.888, 0.6402], ["Mg", 0.106, 0.2736, 0.5401], ["Mg", 0.4238, 0.7637, 0.2883], ["O", 0.2174, 0.9236, 0.6214], ["Mg", 0.1561, 0.8687, 0.2725], ["O", 0.4959, 0.5719, 0.6097], ["Mg", 0.8905, 0.3667, 0.757], ["O", 0.0402, 0.617, 0.5628], ["O", 0.1859, 0.7291, 0.7171], ["Mg", 0.4238, 0.7935, 0.4759], ["O", 0.4634, 0.1851, 0.2624], ["O", 0.3146, 0.3684, 0.793], ["Mg", 0.1537, 0.8809, 0.8596], ["O", 0.0372, 0.4936, 0.6559], ["Mg", 0.1391, 0.3249, 0.7645], ["O", 0.7758, 0.2167, 0.8038], ["Mg", 0.7068, 0.8857, 0.2776], ["O", 0.5002, 0.2701, 0.7678], ["O", 0.8854, 0.8251, 0.5902], ["Mg", 0.8666, 0.5017, 0.2965], ["O", 0.7248, 0.5532, 0.2501], ["Mg", 0.597, 0.5834, 0.4759], ["O", 0.8447, 0.07, 0.2993], ["Mg", 0.2307, 0.2199, 0.4081], ["Mg", 0.6607, 0.7831, 0.3821], ["Mg", 0.99, 0.6164, 0.6892], ["O", 0.0228, 0.855, 0.5012], ["O", 0.1759, 0.147, 0.5592], ["O", 0.3545, 0.7225, 0.8057], ["O", 0.5809, 0.9758, 0.2654], ["Mg", 0.5917, 0.2761, 0.381], ["Mg", 0.8109, 0.94, 0.6244], ["Mg", 0.0032, 0.9851, 0.5416], ["Mg", 0.4287, 0.1572, 0.7041], ["Mg", 0.1512, 0.5304, 0.5938], ["Mg", 0.4749, 0.896, 0.767], ["O", 0.5446, 0.7227, 0.5066], ["O", 0.285, 0.6218, 0.4423], ["Mg", 0.5777, 0.6831, 0.7269], ["O", 0.2364, 0.063, 0.7349], ["Mg", 0.4695, 0.436, 0.3694], ["Mg", 0.606, 0.3641, 0.2706], ["Mg", 0.6171, 0.3157, 0.5928], ["O", 0.8842, 0.0633, 0.5219], ["O", 0.0022, 0.1311, 0.7649], ["O", 0.8353, 0.8958, 0.2246], ["O", 0.5991, 0.2456, 0.6608], ["O", 0.9862, 0.0246, 0.6632], ["Mg", 0.3332, 0.2317, 0.5082], ["Mg", 0.6967, 0.9091, 0.4974], ["O", 0.8343, 0.2215, 0.7016], ["Mg", 0.3409, 0.6184, 0.3753], ["O", 0.291, 0.4161, 0.3844], ["Mg", 0.7497, 0.6153, 0.3586], ["O", 0.7044, 0.7952, 0.6742], ["Mg", 0.5223, 0.1346, 0.4945], ["O", 0.0075, 0.6751, 0.2692], ["Mg", 0.0664, 0.9144, 0.3592], ["O", 0.5463, 0.2312, 0.8795], ["O", 0.5757, 0.1048, 0.3562], ["Mg", 0.8205, 0.1068, 0.7564], ["O", 0.0071, 0.518, 0.3476], ["O", 0.0567, 0.0647, 0.3919], ["Mg", 0.9912, 0.0548, 0.261], ["Mg", 0.8713, 0.7443, 0.2606], ["Mg", 0.8124, 0.1704, 0.5609], ["O", 0.866, 0.8306, 0.7867], ["Mg", 0.1465, 0.6016, 0.4932], ["O", 0.3103, 0.7191, 0.6164], ["Mg", 0.1624, 0.1604, 0.6924], ["O", 0.3416, 0.0928, 0.4627], ["O", 0.4004, 0.6245, 0.7003], ["Mg", 0.4508, 0.0355, 0.8897], ["O", 0.8179, 0.9735, 0.8611], ["O", 0.1601, 0.0443, 0.8418], ["O", 0.7078, 0.0302, 0.6114], ["O", 0.4989, 0.024, 0.8197], ["Mg", 0.3901, 0.4354, 0.666], ["Mg", 0.7032, 0.8055, 0.8176], ["Mg", 0.4772, 0.7216, 0.6376], ["Mg", 0.9114, 0.6942, 0.5464], ["O", 0.7604, 0.317, 0.5502], ["Mg", 0.0411, 0.6613, 0.399], ["O", 0.4213, 0.4303, 0.4948], ["Mg", 0.6017, 0.2177, 0.8102], ["O", 0.5067, 0.7864, 0.3554], ["O", 0.459, 0.2013, 0.5532], ["Mg", 0.8819, 0.892, 0.7172], ["Mg", 0.8972, 0.4481, 0.5972], ["O", 0.018, 0.9143, 0.2864], ["O", 0.3593, 0.5969, 0.8886], ["O", 0.6694, 0.2688, 0.4452], ["Mg", 0.5047, 0.4403, 0.77], ["Mg", 0.204, 0.551, 0.7016], ["O", 0.5791, 0.5128, 0.7021], ["Mg", 0.7918, 0.4299, 0.4858], ["Mg", 0.6848, 0.6304, 0.6357], ["O", 0.8832, 0.194, 0.4011], ["O", 0.7216, 0.7416, 0.3153], ["O", 0.5689, 0.6243, 0.7973], ["Mg", 0.3734, 0.7722, 0.8774], ["O", 0.7875, 0.887, 0.4386], ["O", 0.1444, 0.2489, 0.469], ["Mg", 0.6766, 0.0362, 0.8393], ["O", 0.5821, 0.9913, 0.4759], ["Mg", 0.3063, 0.125, 0.6009], ["Mg", 0.9952, 0.2935, 0.6597], ["Mg", 0.4302, 0.019, 0.2937], ["Mg", 0.5857, 0.5945, 0.2701], ["Mg", 0.8759, 0.7749, 0.4511], ["O", 0.2729, 0.8031, 0.5073], ["Mg", 0.2726, 0.4464, 0.4596], ["Mg", 0.9861, 0.1515, 0.3481], ["Mg", 0.3256, 0.1991, 0.3014], ["Mg", 0.8953, 0.6808, 0.7728], ["O", 0.9746, 0.7808, 0.7028], ["O", 0.1419, 0.2163, 0.2956], ["Mg", 0.168, 0.6558, 0.7875], ["Mg", 0.944, 0.3865, 0.4012], ["O", 0.2213, 0.4883, 0.5341], ["O", 0.2974, 0.8235, 0.275], ["Mg", 0.3792, 0.5618, 0.8186], ["O", 0.4028, 0.2429, 0.3773], ["O", 0.7716, 0.5142, 0.6249], ["O", 0.4436, 0.4226, 0.2956], ["O", 0.1769, 0.3486, 0.6892], ["O", 0.471, 0.9826, 0.7018], ["Mg", 0.9516, 0.0909, 0.4467], ["O", 0.6061, 0.5952, 0.4038], ["O", 0.844, 0.5064, 0.7401], ["Mg", 0.1456, 0.8724, 0.745], ["O", 0.1871, 0.8501, 0.4046], ["Mg", 0.4185, 0.5578, 0.5445], ["Mg", 0.6517, 0.1074, 0.667], ["O", 0.0724, 0.7518, 0.8057], ["O", 0.2612, 0.0111, 0.3243], ["O", 0.092, 0.4676, 0.7664], ["H", 0.8008, 0.3084, 0.2327], ["H", 0.5736, 0.9826, 0.2298], ["H", 0.8028, 0.8901, 0.1913], ["H", 0.5229, 0.7237, 0.2073], ["H", 0.353, 0.5473, 0.9181], ["H", 0.5963, 0.9208, 0.9281], ["H", 0.8299, 0.9769, 0.8967], ["H", 0.574, 0.3008, 0.9041]]}, "structure_after_r2scan": {"lattice_angstrom": [[11.424, 0.0, 0.0], [-5.712, 9.894, 0.0], [0.0, 0.0, 26.791]], "sites_fractional": [["W", 0.1684, 0.5683, 0.069], ["Se", 0.8353, 0.2356, 0.0061], ["Se", 0.8348, 0.2347, 0.1313], ["W", 0.3345, 0.901, 0.0694], ["Se", 0.0019, 0.5684, 0.0067], ["Se", 0.0016, 0.5674, 0.1319], ["W", 0.1698, 0.0688, 0.0694], ["Se", 0.8361, 0.7344, 0.0068], ["Se", 0.8353, 0.7325, 0.1316], ["W", 0.3346, 0.4, 0.0691], ["Se", 0.0029, 0.068, 0.0067], ["Se", 0.0039, 0.0703, 0.1312], ["W", 0.4988, 0.7321, 0.0689], ["Se", 0.1688, 0.4017, 0.0066], ["Se", 0.1683, 0.4014, 0.1314], ["W", 0.5013, 0.2353, 0.0695], ["Se", 0.1684, 0.9014, 0.007], ["Se", 0.1685, 0.9015, 0.1322], ["W", 0.6691, 0.5676, 0.0693], ["Se", 0.335, 0.2343, 0.0065], ["Se", 0.3357, 0.2351, 0.1324], ["W", 0.8374, 0.9011, 0.0693], ["Se", 0.5016, 0.5667, 0.0068], ["Se", 0.5017, 0.5661, 0.1313], ["W", 0.668, 0.0705, 0.0684], ["Se", 0.3343, 0.7353, 0.0066], ["Se", 0.3338, 0.734, 0.1319], ["W", 0.835, 0.4014, 0.069], ["Se", 0.4994, 0.0683, 0.007], ["Se", 0.5016, 0.0689, 0.1318], ["W", 0.0022, 0.7345, 0.0695], ["Se", 0.6683, 0.4014, 0.0069], ["Se", 0.6686, 0.4015, 0.1321], ["W", 0.0017, 0.2352, 0.0687], ["Se", 0.6694, 0.9004, 0.008], ["Se", 0.666, 0.9025, 0.1292], ["O", 0.6994, 0.4461, 0.3342], ["Mg", 0.9919, 0.0244, 0.8211], ["O", 0.5636, 0.9432, 0.9004], ["Mg", 0.2988, 0.1912, 0.7978], ["O", 0.6681, 0.94, 0.7779], ["Mg", 0.3165, 0.8651, 0.6664], ["Mg", 0.1448, 0.6462, 0.2909], ["Mg", 0.2563, 0.4158, 0.3033], ["Mg", 0.693, 0.4389, 0.692], ["Mg", 0.7157, 0.1454, 0.3026], ["O", 0.2867, 0.8796, 0.9017], ["O", 0.7739, 0.6131, 0.4933], ["O", 0.9965, 0.3285, 0.5861], ["Mg", 0.344, 0.0536, 0.3862], ["O", 0.9208, 0.7426, 0.3859], ["O", 0.7804, 0.3218, 0.2653], ["O", 0.9808, 0.5295, 0.4528], ["O", 0.5356, 0.7337, 0.238], ["O", 0.2744, 0.5904, 0.3005], ["Mg", 0.6832, 0.1278, 0.416], ["Mg", 0.2013, 0.9222, 0.4708], ["Mg", 0.2217, 0.8096, 0.5726], ["O", 0.3455, 0.2559, 0.6584], ["Mg", 0.0358, 0.9014, 0.6399], ["Mg", 0.1094, 0.2918, 0.5382], ["Mg", 0.4212, 0.775, 0.2824], ["O", 0.2199, 0.939, 0.6214], ["Mg", 0.1504, 0.8769, 0.2703], ["O", 0.4993, 0.5878, 0.6089], ["Mg", 0.8916, 0.3809, 0.7584], ["O", 0.0442, 0.6343, 0.5616], ["O", 0.1897, 0.7425, 0.7171], ["Mg", 0.4246, 0.8099, 0.4741], ["O", 0.4632, 0.1984, 0.2547], ["O", 0.3162, 0.3823, 0.7933], ["Mg", 0.1633, 0.8959, 0.8599], ["O", 0.0408, 0.5089, 0.6553], ["Mg", 0.1397, 0.337, 0.765], ["O", 0.777, 0.2302, 0.8058], ["Mg", 0.6999, 0.8878, 0.2775], ["O", 0.4998, 0.281, 0.771], ["O", 0.8882, 0.8409, 0.5896], ["Mg", 0.8726, 0.5044, 0.2984], ["O", 0.7109, 0.5598, 0.2371], ["Mg", 0.5978, 0.5967, 0.4737], ["O", 0.8384, 0.0715, 0.2989], ["Mg", 0.2331, 0.2339, 0.4074], ["Mg", 0.6606, 0.7929, 0.3792], ["Mg", 0.9939, 0.6314, 0.6887], ["O", 0.0241, 0.8726, 0.499], ["O", 0.1783, 0.1634, 0.5573], ["O", 0.3563, 0.7354, 0.8075], ["O", 0.5787, 0.9884, 0.2618], ["Mg", 0.594, 0.2945, 0.3781], ["Mg", 0.8147, 0.9563, 0.6253], ["Mg", 0.0042, 0.001, 0.5406], ["Mg", 0.432, 0.1733, 0.7047], ["Mg", 0.1547, 0.5458, 0.5931], ["Mg", 0.478, 0.9104, 0.7685], ["O", 0.5454, 0.738, 0.5035], ["O", 0.2864, 0.6396, 0.4387], ["Mg", 0.5805, 0.6948, 0.7268], ["O", 0.2386, 0.078, 0.7357], ["Mg", 0.4655, 0.4497, 0.365], ["Mg", 0.6121, 0.3752, 0.2639], ["Mg", 0.6193, 0.3273, 0.5923], ["O", 0.8838, 0.0772, 0.5194], ["O", 0.003, 0.1426, 0.767], ["O", 0.8314, 0.8988, 0.2233], ["O", 0.6023, 0.2609, 0.6612], ["O", 0.9902, 0.0389, 0.6637], ["Mg", 0.3369, 0.2483, 0.5076], ["Mg", 0.698, 0.9244, 0.4938], ["O", 0.8381, 0.2366, 0.7033], ["Mg", 0.3421, 0.6333, 0.3712], ["O", 0.288, 0.4298, 0.3813], ["Mg", 0.75, 0.6249, 0.3578], ["O", 0.7094, 0.8105, 0.6752], ["Mg", 0.5208, 0.1496, 0.4919], ["O", 0.0003, 0.6775, 0.2665], ["Mg", 0.0666, 0.9266, 0.3578], ["O", 0.5589, 0.2403, 0.8856], ["O", 0.5747, 0.1205, 0.3538], ["Mg", 0.8227, 0.1209, 0.7581], ["O", 0.0166, 0.5325, 0.347], ["O", 0.0593, 0.079, 0.3899], ["Mg", 0.9846, 0.0574, 0.2602], ["Mg", 0.862, 0.7453, 0.2578], ["Mg", 0.8166, 0.1867, 0.5602], ["O", 0.8697, 0.8446, 0.7877], ["Mg", 0.1497, 0.6188, 0.4925], ["O", 0.3139, 0.7354, 0.6153], ["Mg", 0.1659, 0.1754, 0.6919], ["O", 0.3412, 0.1124, 0.4594], ["O", 0.4023, 0.6363, 0.7001], ["Mg", 0.4556, 0.0452, 0.8931], ["O", 0.8207, 0.9842, 0.8634], ["O", 0.1654, 0.0585, 0.8442], ["O", 0.7166, 0.0513, 0.6125], ["O", 0.4995, 0.0342, 0.823], ["Mg", 0.3931, 0.4503, 0.6661], ["Mg", 0.7063, 0.8186, 0.818], ["Mg", 0.4774, 0.734, 0.6378], ["Mg", 0.9147, 0.7114, 0.5447], ["O", 0.7644, 0.3336, 0.5492], ["Mg", 0.0461, 0.6768, 0.398], ["O", 0.4219, 0.4454, 0.4934], ["Mg", 0.6018, 0.2285, 0.8133], ["O", 0.512, 0.7959, 0.3472], ["O", 0.4607, 0.2143, 0.5522], ["Mg", 0.8878, 0.9091, 0.7184], ["Mg", 0.9013, 0.466, 0.596], ["O", 0.0109, 0.9168, 0.2854], ["O", 0.369, 0.6106, 0.8903], ["O", 0.667, 0.2853, 0.4434], ["Mg", 0.5074, 0.4529, 0.7704], ["Mg", 0.2053, 0.5621, 0.7019], ["O", 0.581, 0.5252, 0.7025], ["Mg", 0.7944, 0.4443, 0.4842], ["Mg", 0.6893, 0.647, 0.6349], ["O", 0.8842, 0.2088, 0.3984], ["O", 0.7177, 0.7404, 0.3113], ["O", 0.5713, 0.6375, 0.7979], ["Mg", 0.3767, 0.7833, 0.8791], ["O", 0.7874, 0.8993, 0.4352], ["O", 0.1421, 0.2677, 0.4664], ["Mg", 0.6803, 0.049, 0.8415], ["O", 0.5826, 0.0068, 0.4727], ["Mg", 0.3076, 0.1405, 0.6001], ["Mg", 0.9961, 0.3084, 0.6593], ["Mg", 0.4276, 0.0321, 0.2875], ["Mg", 0.5777, 0.599, 0.2647], ["Mg", 0.8773, 0.7898, 0.4494], ["O", 0.275, 0.8218, 0.5053], ["Mg", 0.2749, 0.4642, 0.4574], ["Mg", 0.985, 0.1616, 0.3459], ["Mg", 0.3275, 0.2143, 0.2967], ["Mg", 0.9, 0.6962, 0.773], ["O", 0.9788, 0.796, 0.7031], ["O", 0.1347, 0.2248, 0.2917], ["Mg", 0.1711, 0.6695, 0.7873], ["Mg", 0.9666, 0.4042, 0.4015], ["O", 0.225, 0.5078, 0.5321], ["O", 0.2933, 0.8338, 0.2687], ["Mg", 0.3822, 0.5751, 0.8191], ["O", 0.4043, 0.2581, 0.3731], ["O", 0.7761, 0.5307, 0.6249], ["O", 0.4353, 0.4306, 0.2917], ["O", 0.1775, 0.3618, 0.6898], ["O", 0.474, 0.997, 0.7031], ["Mg", 0.9538, 0.1059, 0.445], ["O", 0.6038, 0.6044, 0.4014], ["O", 0.8479, 0.5219, 0.7402], ["Mg", 0.1505, 0.8868, 0.7443], ["O", 0.1889, 0.868, 0.4015], ["Mg", 0.4219, 0.5751, 0.5433], ["Mg", 0.656, 0.1235, 0.6681], ["O", 0.0784, 0.768, 0.806], ["O", 0.2631, 0.0251, 0.3193], ["O", 0.0936, 0.4807, 0.7674], ["H", 0.8127, 0.3161, 0.2327], ["H", 0.576, 0.0017, 0.2263], ["H", 0.7931, 0.8926, 0.191], ["H", 0.5274, 0.7431, 0.2027], ["H", 0.3686, 0.56, 0.9188], ["H", 0.6025, 0.9269, 0.9297], ["H", 0.8323, 0.9871, 0.899], ["H", 0.5889, 0.3131, 0.909]]}, "definitions": "The barrier for holes is the channel's valence edge less the insulator's, and that for electrons is the insulator's conduction edge less the channel's. By our own rule, the glass's valence edge passes over one filled level for every 20 anions, which in oxides usually puts it 0.2 to 0.7 eV under the highest, and with nitrogen can put it further. Its conduction edge passes over up to as many empty levels that are spread over fewer than ten atoms.", "run_times": ["r²SCAN and HSE06 on the channel in our DFT code, 2 runs (3 to 12 atoms): 24 to 45 s each on 16 vCPUs (AMD EPYC, Intel Xeon).", "melt, quench and vibrations of the glass with PET-MAD, 6 runs (132 atoms): 2,167 to 2,276 s each on 4 vCPUs (AMD EPYC).", "r²SCAN relaxation of the glass in our DFT code, 6 runs (132 atoms): 111 to 925 s each on 16 vCPUs (AMD EPYC, Intel Xeon).", "levels of the glass in our DFT code, once with HSE06 and twice with dielectric-dependent PBE0, 6 runs (132 atoms): 323 to 548 s each on 16 vCPUs (AMD EPYC).", "melt and quench of the film with PET-MAD, 16 runs (168 atoms): 2,669 to 4,823 s each on 4 vCPUs (AMD EPYC).", "relaxation of the sheet on the film with PET-MAD and D3, 16 runs (204 atoms): 609 to 923 s each on 4 vCPUs (AMD EPYC).", "r²SCAN+rVV10 relaxation of the stack in our DFT code, 16 runs (204 atoms): 79 to 272 s each on 16 vCPUs (AMD EPYC, Intel Xeon)."]}